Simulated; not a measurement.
{"formula": "GdCo5P3", "space_group": "Pnma", "property": "electric field gradients and quadrupole couplings", "method": {"name": "r²SCAN", "program": "dft", "known_error": "In our tests on 74 crystals, none a known magnet or with a U, 83 quadrupole couplings lay typically 10% from the measured ones, but small ones can be far off, and in four salts with nearly degenerate d orbitals Fe's Mössbauer splittings were mostly 1.6 to 3 times too large."}, "notes": ["The gradients are for atoms at rest. Vzz is the tensor's principal value of largest size. A coupling is the size of eQVzz/h, for the isotope's tabulated quadrupole moment Q (Stone, IAEA, INDC(NDS)-0833, 2021). A site's number counts its element's sites in the structure's order.", "Spin–orbit coupling is left out, which can move the gradients at and beside Gd. In our tests it moved some heavy elements' by next to nothing, and Bi's in Bi₂Se₃ by over half.", "The gradient at Gd is less sure than the known error says: in our tests on three metals, Gd's was 0.4 to 1.6 times the measured one.", "The gradients are those of the magnetic state, whose order, uneven filling of the orbitals or slight distortion can give a site a gradient or an asymmetry that the structure's symmetry forbids. Where it makes a site's atoms differ, the largest is given. An NQR line leaves out the hyperfine field of that order, which would split it.", "The remaining notes are on the crystal's structure and ground state.", "r²SCAN can give a metal moments that are too large, or that the real one lacks, and can choose the wrong order."], "caution": "Some of these results are doubtful; see the notes after them.", "values": {"sites": {"Gd": {"Vzz_1e21_V_per_m2": -3.2, "asymmetry": 0.86, "isotope": "155Gd", "quadrupole_coupling_size_MHz": 98.2, "highest_NQR_line_MHz": 54.8}, "Co1": {"Vzz_1e21_V_per_m2": 1.03, "asymmetry": 0.6, "Vzz_axis": "at 51° to its shortest bond (to P)", "isotope": "59Co", "quadrupole_coupling_size_MHz": 10.4, "highest_NQR_line_MHz": 2.15}, "Co2": {"Vzz_1e21_V_per_m2": -0.86, "asymmetry": 0.4, "Vzz_axis": "at 42° to its shortest bond (to P)", "isotope": "59Co", "quadrupole_coupling_size_MHz": 8.77, "highest_NQR_line_MHz": 1.85}, "Co3": {"Vzz_1e21_V_per_m2": 1.85, "asymmetry": 0.62, "Vzz_axis": "along b", "isotope": "59Co", "quadrupole_coupling_size_MHz": 18.8, "highest_NQR_line_MHz": 3.86}, "Co4": {"Vzz_1e21_V_per_m2": -2.46, "asymmetry": 0.45, "Vzz_axis": "at 54° to its shortest bond (to P)", "isotope": "59Co", "quadrupole_coupling_size_MHz": 24.9, "highest_NQR_line_MHz": 5.23}, "Co5": {"Vzz_1e21_V_per_m2": -2.66, "asymmetry": 0.56, "Vzz_axis": "along c", "isotope": "59Co", "quadrupole_coupling_size_MHz": 27.0, "highest_NQR_line_MHz": 5.59}, "P1": {"Vzz_1e21_V_per_m2": -3.05, "asymmetry": 0.06}, "P2": {"Vzz_1e21_V_per_m2": -2.42, "asymmetry": 0.04}, "P3": {"Vzz_1e21_V_per_m2": 0.47, "asymmetry": 0.83}}}, "structure": {"cell": {"a": 11.686, "b": 3.664, "c": 10.221}, "sites": [["Gd", "4c", 0.202, 0.25, 0.0823], ["Co", "4c", 0.1755, 0.25, 0.7795], ["Co", "4c", 0.1967, 0.25, 0.3828], ["Co", "4c", 0.4331, 0.25, 0.9675], ["Co", "4c", 0.4884, 0.25, 0.5936], ["Co", "4c", 0.4916, 0.25, 0.2118], ["P", "4c", 0.1123, 0.25, 0.5812], ["P", "4c", 0.3674, 0.25, 0.7725], ["P", "4c", 0.3922, 0.25, 0.3963]], "relaxed_in": "r²SCAN", "starting_structure": "a calculated one from the Materials Project"}, "ground_state": {"method": "r²SCAN", "program": "dft", "energy_above_hull_meV_per_atom": 0, "magnetic_order": "antiferromagnetic", "kind_of_order_is_decided_in_this_method": false}, "notes_on_the_results": {"notes": ["By Löwdin's projections, Co3's d orbitals hold 8.03 electrons, and dxy + dx²−y² − (dxz + dyz)/2 − dz² is +0.07, with z along the axis of Vzz; Co4's d orbitals hold 7.98 electrons, and dxy + dx²−y² − (dxz + dyz)/2 − dz² is −0.05, with z along the axis of Vzz; Co5's d orbitals hold 7.88 electrons, and dxy + dx²−y² − (dxz + dyz)/2 − dz² is −0.02, with z along the axis of Vzz. These counts move charge from anions to cations, so they compare only between sites with like neighbours, and to about 0.03 electron. A positive imbalance makes Vzz more positive, but uneven p orbitals, which aren't counted, often outweigh it.", "At Gd, P1, P2 and P3, a coarser mesh of k-points may change the gradient by up to a quarter, or by 0.04 × 10²¹ V/m² where it is small.", "Where the asymmetry is near 1, Vzz's sign and axis say little.", "The remaining notes are on the crystal's structure and ground state.", "The magnetic order is undecided, since the lowest states are too close to rank with confidence."]}, "run_times": {"this_property": ["r²SCAN single point with electric field gradients, 2 runs (36 atoms, spin-polarised): 12 min (120 k-points) and 22 min (240 k-points) on 16 vCPUs (Intel Xeon).", "r²SCAN single point (36 atoms, 216 k-points, spin-polarised): 18 min on 16 vCPUs (Intel Xeon).", "Together these used 14 vCPU-hours."]}}